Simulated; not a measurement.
{"formula": "NdMnSbO", "space_group": "P4/nmm", "property": "altermagnetism and spin splitting", "method": {"name": "r²SCAN", "program": "our DFT code", "known_error": "Its classing of a given order agreed with a second analysis for all 137 antiferromagnets in our tests, so it is as sure as the calculated order and structure."}, "notes": ["These values belong to the calculated collinear order, which may well not be the real one, and another order would have others.", "In the calculated order, spins are opposed in all of the Mn–Mn pairs at 2.96 Å and in none at 4.18 Å. The real crystal's pattern can be another.", "The class leaves out the moments of the 4f electrons that are held in the core, and so holds only while those have no order of their own.", "The values leave out spin–orbit coupling.", "The remaining notes are on the crystal's structure and ground state.", "Nd is calculated as trivalent, with its 4f electrons held in the core, so their moment and levels are left out. Its PAW file is pslibrary's, regenerated with an added f projector that was set by agreement with VASP.", "The ground state's values with spin–orbit coupling are our DFT code's without it, plus the changes that VASP finds in r²SCAN, since our DFT code can't add it with our PAW files that hold 4f electrons in the core.", "r²SCAN can choose the wrong magnetic order, or give one to a crystal that really has none."], "caution": "The crystal's structure or ground state is in some doubt; see the notes after the results.", "values": {"is_altermagnet_without_4f_moments": false, "largest_spin_moment_within_a_sphere_without_4f_moments_μB": 4.04}, "structure": {"origin_choice": 2, "cell": {"a": 4.184, "c": 9.563}, "sites": [["Nd", "2c", 0.25, 0.25, 0.3837], ["Mn", "2a", 0.75, 0.25, 0], ["Sb", "2c", 0.25, 0.25, 0.8185], ["O", "2b", 0.75, 0.25, 0.5]], "relaxed_in": "r²SCAN", "starting_structure": "a calculated one from the Materials Project"}, "ground_state": {"method": "r²SCAN", "program": "our DFT code", "energy_above_hull_meV_per_atom": 0, "magnetic_order_without_4f_moments": "antiferromagnetic"}, "notes_on_the_results": {"notes": ["It isn't an altermagnet, since an inversion takes one spin's atoms to the other's, which makes the two spins' bands the same at every k-point. None of the orders that were searched is one.", "The remaining notes are on the crystal's structure and ground state.", "Without a U, the gap in r²SCAN of a compound with moments on an open d shell can be several times too narrow."]}}